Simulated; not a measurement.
{"formula": "La4SnSbN", "space_group": "Cmcm", "property": "Bader charges", "method": {"name": "r²SCAN+rVV10, with Bader's analysis of the density", "program": "our DFT code", "known_error": "In our tests on over 100 crystals, our DFT code's and VASP's mean charges of an element differed by 0.01 e in the median, and by about 0.3 e at most, in perchlorates, where our DFT code's match a calculation with all the electrons."}, "notes": ["Sites are numbered by element in the order of the structure's list, and are given only where an element's atoms differ by 0.05 e or more.", "A Bader charge is not an oxidation state: in a salt it's usually smaller, and in an alloy it also counts how the atoms share the space.", "Our own script averages the atoms' charges, and gives any maximum of the density on a bond between two like atoms of a non-metal or metalloid to those atoms.", "Electrons between the atoms, as in an electride, count as an atom's unless the density has a maximum there.", "The values leave out spin–orbit coupling.", "The remaining notes are on the crystal's structure and ground state.", "r²SCAN+rVV10 can give a metal moments that are too large, or that the real one lacks, and can choose the wrong order."], "values": {"mean_charges_e": {"La": 1.4, "Sn": -1.98, "Sb": -1.85, "N": -1.78}, "charges_of_unlike_sites_e": {"La1": 1.31, "La2": 1.56, "La3": 1.37}, "mean_basin_volumes_Å3": {"La": 25.1, "Sn": 47.0, "Sb": 45.1, "N": 15.3}}, "structure": {"cell": {"a": 6.884, "b": 17.501, "c": 6.898}, "sites": [["La", "4c", 0, 0.0758, 0.25], ["La", "4c", 0, 0.4176, 0.25], ["La", "8d", 0.25, 0.25, 0], ["Sn", "4c", 0, 0.6094, 0.25], ["Sb", "4c", 0, 0.8889, 0.25], ["N", "4c", 0, 0.2756, 0.25]], "relaxed_in": "r²SCAN+rVV10", "starting_structure": "a calculated one from the Alexandria database"}, "ground_state": {"method": "r²SCAN+rVV10", "program": "our DFT code", "energy_above_hull_meV_per_atom": 68, "magnetic_order": "ferromagnetic"}, "run_times": {"this_property": ["Our DFT code, r²SCAN+rVV10 single point with Bader charges (14 atoms, 216 k-points, spin-polarised): 74 s on 16 vCPUs (AMD EPYC)."]}}